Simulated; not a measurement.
{"formula": "CsTlUBr6", "space_group": "P-31c", "property": "band gap", "method": {"name": "HSE06, without phonons or spin–orbit coupling", "program": "dft", "known_error": "We have no test on such magnets, and in our tests on four magnetic dioxides of actinides HSE06 missed the measured gap by 0.3 eV on average."}, "notes": ["The least direct gap is taken within one spin.", "Spin–orbit coupling, which is left out, may narrow this gap.", "In our tests on 202 insulators with thallium, it took 0.15 eV off the gap in the median, and up to 1.0.", "HSE06's band edges were sought on its k-mesh, at points where the ground state's bands lie at or near their edges, and where its own levels pointed to a narrower gap. So a place that symmetry doesn't fix is usually taken from those bands, and is only rough.", "Coordinates of k are in the reciprocal axes of the conventional cell.", "The remaining notes are on the crystal's structure and ground state.", "The ground state's moments on uranium are the spins alone, without the orbital moments that spin–orbit coupling brings. The real moments on uranium, and their order, may be quite different, or they may vanish.", "r²SCAN+U can choose the wrong magnetic order, or give one to a crystal that really has none."], "caution": "The crystal's structure or ground state is in some doubt; see the notes after the results.", "values": {"band_gap_eV": 2.97, "gap_type": "indirect, but nearly direct", "valence_top_at": "Γ", "conduction_bottom_at": "near k = (0.32, 0.32, 0.08)", "least_direct_gap_eV": 2.99, "least_direct_gap_at": "Γ", "band_gap_with_spin_orbit_eV": null, "sizes_of_the_largest_moments_within_atomic_spheres_μB": {"U": 1.95}}, "structure": {"cell": {"a": 8.172, "c": 14.383}, "sites": [["Cs", "2b", 0, 0, 0], ["Tl", "2c", "1/3", "2/3", 0.25], ["U", "2d", "2/3", "1/3", 0.25], ["Br", "12i", 0.0477, 0.3973, 0.6364]], "relaxed_in": "r²SCAN+U (U = 1 eV on uranium)", "starting_structure": "a calculated one from the Alexandria database"}, "ground_state": {"method": "r²SCAN+U", "program": "dft", "energy_above_hull_meV_per_atom": 40, "band_gap_eV": 1.7, "band_gap_with_spin_orbit_eV": 1.42, "magnetic_order": "ferromagnetic", "kind_of_order_is_decided_in_this_method": false}, "notes_on_the_results": {"notes": ["Both edges belong to the majority spin.", "HSE06 with spin–orbit coupling isn't set up here for magnets. The change that the coupling makes in r²SCAN+U would leave a gap of 2.68 eV, but what it does to this partly filled shell there needn't hold in HSE06.", "The remaining notes are on the crystal's structure and ground state.", "The magnetic order is undecided, since the lowest states are too close to rank with confidence. The spins lie 8.2 Å or more apart and hardly couple, so they would be paramagnetic at all but the lowest temperatures."]}, "run_times": {"this_property": ["HSE06 single point with band energies, 2 runs (18 atoms, 12 k-points, bands at 3 k-points, spin-polarised): 4.7 to 5.3 min each on 32 vCPUs (Intel Xeon).", "PBEsol+U single point, 2 runs (18 atoms, 4 k-points, spin-polarised): 20 to 22 s each on 4 vCPUs (Intel Xeon).", "PBEsol+U search for the lowest filling of the orbitals (18 atoms, 4 k-points, spin-polarised, light settings): 76 s on 4 vCPUs (Intel Xeon).", "Together these used 5.5 vCPU-hours."]}}